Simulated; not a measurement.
{"series": "Al(CH3CH(CH2)CH3)2(Cp)* → Al(CH3CH(CH2)CH3)2* + (Cp)* (CH3CH(CH2)CH3 is isobutyl, C4H9) (Cp is cyclopentadienyl, C5H5), on the clean faces of conductors", "what_changes": "the face", "about": "These values are gathered from the members' own records, and the series may have further members that aren't given here. A pair of members is compared in the methods that have both. The methods disagree on it if two put it in opposite orders, each by more than any stated margin, and it's otherwise too close to tell if one is within that margin. Signs are counted likewise. A percentage is null where the mean size is within the margin. Agreement between methods doesn't show that they're right.", "quantities": [{"quantity": "the reaction's energy, in eV", "methods_and_checks": ["Plane-wave PAW DFT. rev-vdW-DF2 made the structures and vibrations, from starts that learned potentials proposed, and r²SCAN+rVV10, optB88-vdW and RPBE are single points on those structures. optB88-vdW is close kin to rev-vdW-DF2, so their agreement shows little, and RPBE has no dispersion, so it binds large fragments too weakly. A star marks what is adsorbed. Each fragment is alone in its cell on a clean face, where a film that grows is crowded and rough. Energies are electronic, with no zero-point energy unless they say so. Against 9 binding energies of H, O and small molecules on Ru, Rh and Ir, derived from measurements, the mean absolute error was 0.33 eV (29% of the mean size) in rev-vdW-DF2, 0.49 (43%) in r²SCAN+rVV10, 0.33 (29%) in optB88-vdW and 0.29 (25%) in RPBE. In rev-vdW-DF2, all of them were too strong. RPBE's error is mostly that of NH₃ and two alkanes, which it binds too weakly or not at all. In rev-vdW-DF2, 7 differences between them of over 0.2 eV (0.61 on average) were 25% off, and 100% had the right sign. So rev-vdW-DF2 missed our pass mark (0.2 eV and 25%, with differences under 50% off and 85% right in sign). Trends between faces are barely tested. No measured case had a halogen, a precursor or a large ligand, or was on Mo or a compound. In all 26 whole reactions that were checked against tabulated enthalpies (of metal halides, carbonyls and RuO₄), all four methods put the way from the gaseous precursor to the film too far uphill, by a mean 1.6 to 1.9 eV a molecule (47% to 57% of the mean size). Their spread doesn't show this error, and how it's shared among the steps is unknown."], "members": [{"member": "Al₃Sc(111)", "rev-vdW-DF2": -1.2, "r²SCAN+rVV10": -1.2, "optB88-vdW": -1.14, "RPBE": -1.3}, {"member": "Al₃Ta(110)", "rev-vdW-DF2": -0.64, "r²SCAN+rVV10": -0.6, "optB88-vdW": -0.63, "RPBE": -0.86}, {"member": "Al₃Ti(110)", "rev-vdW-DF2": -0.78, "r²SCAN+rVV10": -0.82, "optB88-vdW": -0.7, "RPBE": -0.54}, {"member": "CoAl(110)", "note": "Al(CH3CH(CH2)CH3)2(Cp)* had the program's warning on its electronic state: unconfirmed nonmagnetic state. Al(CH3CH(CH2)CH3)2(Cp)* has a ring that lies on the slab, and holds its Al by only one carbon, so it's well on the way to splitting.", "rev-vdW-DF2": 0.08, "r²SCAN+rVV10": 0.22, "optB88-vdW": -0.07, "RPBE": -0.04}, {"member": "D0₂₃-ZrAl₃(110)", "rev-vdW-DF2": -0.59, "r²SCAN+rVV10": -0.67, "optB88-vdW": -0.54, "RPBE": -0.92}, {"member": "IrAl(110)", "note": "Al(CH3CH(CH2)CH3)2(Cp)* has a ring that lies on the slab, and holds its Al by only one carbon, so it's well on the way to splitting.", "rev-vdW-DF2": 0.0, "r²SCAN+rVV10": 0.18, "optB88-vdW": -0.19, "RPBE": -0.1}, {"member": "NiAl(100)", "note": "Al(CH3CH(CH2)CH3)2(Cp)* is 0.34 eV higher in rev-vdW-DF2 in the lowest pose found with no bond past the usual limit. Al(CH3CH(CH2)CH3)2(Cp)* has a ring that lies on the slab, and holds its Al by only one carbon, so it's well on the way to splitting.", "rev-vdW-DF2": -0.66, "r²SCAN+rVV10": -0.77, "optB88-vdW": -0.59, "RPBE": -0.9}, {"member": "NiAl(110)", "rev-vdW-DF2": -0.69, "r²SCAN+rVV10": -0.85, "optB88-vdW": -0.54, "RPBE": -0.56}, {"member": "Ni₂Al₃(10-11)", "note": "Al(CH3CH(CH2)CH3)2(Cp)* has a ring that lies on the slab, and holds its Al by only one carbon, so it's well on the way to splitting.", "rev-vdW-DF2": -0.61, "r²SCAN+rVV10": -0.63, "optB88-vdW": -0.59, "RPBE": -0.79}, {"member": "RhAl(110)", "note": "Al(CH3CH(CH2)CH3)2(Cp)* has a ring that lies on the slab, and holds its Al by only one carbon, so it's well on the way to splitting.", "rev-vdW-DF2": -0.31, "r²SCAN+rVV10": -0.27, "optB88-vdW": -0.37, "RPBE": -0.43}, {"member": "RuAl(100)", "note": "Al(CH3CH(CH2)CH3)2(Cp)* has a ring that lies on the slab, and holds its Al by only one carbon, so it's well on the way to splitting.", "rev-vdW-DF2": 0.06, "r²SCAN+rVV10": 0.06, "optB88-vdW": 0.06, "RPBE": -0.23}, {"member": "RuAl(110)", "note": "Al(CH3CH(CH2)CH3)2(Cp)* has a ring that lies on the slab, and holds its Al by only one carbon, so it's well on the way to splitting.", "rev-vdW-DF2": -0.26, "r²SCAN+rVV10": -0.32, "optB88-vdW": -0.24, "RPBE": -0.56}, {"member": "γ-TiAl(110)", "rev-vdW-DF2": -0.72, "r²SCAN+rVV10": -0.73, "optB88-vdW": -0.67, "RPBE": -0.89}, {"member": "η₂-CuAl(001)", "note": "Al(CH3CH(CH2)CH3)2(Cp)* has a ring that lies on the slab, and holds its Al by only one carbon, so it's well on the way to splitting.", "rev-vdW-DF2": -0.32, "r²SCAN+rVV10": -0.33, "optB88-vdW": -0.26, "RPBE": -0.67}, {"member": "θ-CuAl₂(001)", "rev-vdW-DF2": -0.34, "r²SCAN+rVV10": -0.22, "optB88-vdW": -0.34, "RPBE": -0.65}, {"member": "θ-CuAl₂(101)", "rev-vdW-DF2": -0.22, "r²SCAN+rVV10": -0.3, "optB88-vdW": -0.18, "RPBE": -0.25}], "agreement": {"margin": 0.05, "all methods but RPBE": {"on_each_member's_sign": {"agree": 14, "disagree": 2}, "on_each_pair's_order": {"agree": 89, "disagree": 9, "too_close_to_tell": 22}}, "all methods": {"on_each_member's_sign": {"agree": 13, "disagree": 3}, "on_each_pair's_order": {"agree": 78, "disagree": 22, "too_close_to_tell": 20}}, "r²SCAN+rVV10 against rev-vdW-DF2": {"on_each_member's_sign": {"agree": 15, "disagree": 0, "too_close_to_tell": 1}, "on_each_pair's_order": {"agree": 96, "disagree": 3, "too_close_to_tell": 21}, "mean_difference": -0.00312, "mean_absolute_difference_as_percent_of_the_mean_size": 14.6, "mean_absolute_difference_in_changes_between_members_as_percent_of_their_mean_size": 26.3}, "optB88-vdW against rev-vdW-DF2": {"on_each_member's_sign": {"agree": 14, "disagree": 1, "too_close_to_tell": 1}, "on_each_pair's_order": {"agree": 98, "disagree": 0, "too_close_to_tell": 22}, "mean_difference": 0.0131, "mean_absolute_difference_as_percent_of_the_mean_size": 13.5, "mean_absolute_difference_in_changes_between_members_as_percent_of_their_mean_size": 22.6}, "RPBE against rev-vdW-DF2": {"on_each_member's_sign": {"agree": 13, "disagree": 1, "too_close_to_tell": 2}, "on_each_pair's_order": {"agree": 86, "disagree": 12, "too_close_to_tell": 22}, "mean_difference": -0.156, "mean_absolute_difference_as_percent_of_the_mean_size": 43.2, "mean_absolute_difference_in_changes_between_members_as_percent_of_their_mean_size": 45.9}}}, {"quantity": "the barrier, as the rise from the reactants to the highest of them, the top and the products, in eV", "methods_and_checks": ["Plane-wave PAW DFT. rev-vdW-DF2 made the structures and vibrations, from starts that learned potentials proposed, and r²SCAN+rVV10, optB88-vdW and RPBE are single points on those structures. optB88-vdW is close kin to rev-vdW-DF2, so their agreement shows little, and RPBE has no dispersion, so it binds large fragments too weakly. A star marks what is adsorbed. Each fragment is alone in its cell on a clean face, where a film that grows is crowded and rough. Energies are electronic, with no zero-point energy unless they say so. Against 15 barriers of small molecules on Ru, Rh, Ir and NiAl, derived from measurements (three are those of functionals that match molecular beams, one of them RPBE), the mean absolute error was 0.41 eV (46% of the mean size) in rev-vdW-DF2, 0.50 (55%) in r²SCAN+rVV10, 0.35 (39%) in optB88-vdW and 0.16 (18%) in RPBE. On average rev-vdW-DF2 put the 7 from the gas 0.56 eV (77%) too low, the 5 splittings on the surface 0.29 eV (31%) too low and the 3 recombinations 0.28 eV (22%) too high. In rev-vdW-DF2, 29 differences between them of over 0.2 eV (0.87 on average) were 58% off, and 86% had the right sign. So rev-vdW-DF2 missed our pass mark (0.2 eV and 25%, with differences under 50% off and 85% right in sign). RPBE met it. Trends between faces are barely tested. No measured case had a halogen, a precursor or a large ligand, or was on Mo or a silicide. In all 26 whole reactions that were checked against tabulated enthalpies (of metal halides, carbonyls and RuO₄), all four methods put the way from the gaseous precursor to the film too far uphill, by a mean 1.6 to 1.9 eV a molecule (47% to 57% of the mean size). Their spread doesn't show this error, and how it's shared among the steps is unknown."]}]}